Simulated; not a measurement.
{"formula": "V4OF11", "space_group": "P1", "property": "spontaneous polarisation and its reversal", "method": {"name": "r²SCAN+U (U = 1 eV on V), with a search for a non-polar structure from which the Berry phase could be followed, at 0 K", "program": "The DFT code, with our own scripts for that search", "known_error": "The search can miss a real ferroelectric, as in our tests it did NaNO₂, which reverses by turning its groups."}, "notes": ["The remaining notes are on the crystal's structure and ground state.", "In our tests on five chlorides and bromides, the gap in r²SCAN with a U was up to 1.5 eV too narrow. We have tested no fluoride, whose gap may be several eV too narrow.", "r²SCAN+U can choose the wrong magnetic order, or give one to a crystal that really has none."], "structure": {"cell": {"a": 5.106, "b": 5.336, "c": 7.325, "alpha": 85.84, "beta": 89.45, "gamma": 89.97}, "sites": [["V", "1a", 0, 0, 0], ["V", "1a", 0.0016, 0.0005, 0.502], ["V", "1a", 0.5019, 0.5004, -0.0003], ["V", "1a", 0.5124, 0.5006, 0.4781], ["O", "1a", 0.589, 0.5004, 0.259], ["F", "1a", 0.1208, 0.0021, 0.7541], ["F", "1a", 0.19, 0.3098, 0.4484], ["F", "1a", 0.1886, 0.6907, 0.0507], ["F", "1a", 0.307, 0.8102, 0.4453], ["F", "1a", 0.3135, 0.195, 0.0575], ["F", "1a", 0.3997, 0.4986, 0.7393], ["F", "1a", 0.6859, 0.8058, 0.9397], ["F", "1a", 0.6967, 0.1936, 0.5599], ["F", "1a", 0.8086, 0.6924, 0.5577], ["F", "1a", 0.8103, 0.3082, 0.9456], ["F", "1a", 0.8816, 0.9976, 0.2482]], "relaxed_in": "r²SCAN+U (U = 1 eV on V)", "starting_structure": "a calculated one from the Materials Project"}, "values": {"spontaneous_polarisation_μC_per_cm2": null, "switching_barrier_upper_bound_meV_per_atom": null, "polar_well_depth_upper_bound_meV_per_atom": null, "ideal_switching_field_upper_bound_MV_per_cm": null}, "ground_state": {"method": "r²SCAN+U", "program": "dft", "energy_above_hull_meV_per_atom": 2, "magnetic_order": "ferromagnetic"}, "notes_on_the_results": {"notes": ["No polarisation is given. It would be the change from a non-polar structure that lies halfway between the crystal and a copy with its whole polarisation reversed. No such structure was found in the crystal's own cell that the atoms could reach by moving directly, without colliding. A non-polar structure that leads to no such copy may still lie nearby. Each atom is taken straight to a nearby place of its kind in the reversed copy, so routes on which a group turns far, and most on which layers slide, aren't tried. Nor are those in which spins turn over, or electrons hop between atoms."]}}